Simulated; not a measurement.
{"formula": "CdP2", "space_group": "P4_32_12", "property": "point defect", "of": {"defect": "C on P's site", "site": ["P", "8b", 0.0202, 0.0231, 0.626]}, "method": {"name": "HSE06 supercell at one k-point, with the atoms held where r²SCAN left them after a search in PBEsol, and corrected for its size", "program": "VASP 6.6.1, with our DFT code for the band gap and the permittivities, and pydefect 0.10.1 for the correction", "known_error": "Only two deep acceptors' levels were checked, which were 0.06 and 0.13 eV deeper than measured."}, "notes": ["Only the nearest neighbours are listed, so longer bonds may be left out.", "The remaining notes are on the crystal's structure and ground state.", "The gap in r²SCAN is typically 20 to 30% too narrow, by our tests."], "caution": "Some of these results are doubtful; see the notes after them.", "structure": {"cell": {"a": 5.317, "c": 19.838}, "sites": [["Cd", "8b", 0.1264, 0.3477, 0.2016], ["P", "8b", 0.0202, 0.0231, 0.626], ["P", "8b", 0.1925, 0.7147, 0.4348]], "relaxed_in": "r²SCAN", "starting_structure": "a calculated one from the Materials Project"}, "values": {"host_band_gap_eV": 2.14, "stable_charges": [1, 0, -1], "transition_levels": [{"charges": "+1/0", "above_valence_band_eV": 0.51, "below_conduction_band_eV": 1.63}, {"charges": "0/-1", "above_valence_band_eV": 0.58, "below_conduction_band_eV": 1.56}]}, "ground_state": {"method": "r²SCAN", "program": "our DFT code", "energy_above_hull_meV_per_atom": 0, "magnetic_order": "none"}, "notes_on_the_results": {"notes": ["Charges from +1 to −1 were calculated, in a supercell of 96 atoms whose images lie 10.6 Å apart. There, at one mean-value k-point, away from Γ, VASP relaxed eight defect structures with PBEsol, and then, with r²SCAN, the best at each charge that the defect held. A relaxation stops, often at its first step in the second functional, once it is predicted to gain under 4 meV more in the first or 8 meV in the second, and that gain is counted. One that runs out of steps may have up to 50 meV left. The size correction (after Kumagai and Oba) uses a static permittivity of 10.4 to 10.8 by axis. Of two sites it is on the one that is lowest at a charge of −1, by 0.05 eV in PBEsol. Its other charges were started only there, and on another site its levels may differ.", "VASP then ran HSE06 on three of the defect's structures and on the perfect cell, with the atoms held. Those are the states that were stable in r²SCAN or might become so, and the hybrid hasn't tested any other charge. The valence-band top is the perfect cell's highest level, moved by r²SCAN's step from its k-point to the true top, and the gap of 2.1 eV is HSE06's by our DFT code.", "As the Fermi level rises through the gap, the defect's charge goes from +1 to 0, then −1. (+1/0) lies 0.51 eV above the valence-band top and 1.63 eV below the conduction-band bottom. (0/−1) lies 0.58 eV above the valence-band top and 1.56 eV below the conduction-band bottom.", "Counting from the valence-band top, the study from r²SCAN's energies, in the same gap, has (+1/0) at 0.47 eV; (0/−1) at 0.62 eV.", "At a charge of −1, it has 2 P at 1.81 Å and 2 Cd at 2.29 to 2.32 Å, where P had 2 P at 2.17 to 2.22 Å and 2 Cd at 2.60 Å. At a charge of 0, with one unpaired electron and 36% of the atoms' spin on one C, it has 2 P at 1.80 Å and 2 Cd at 2.33 to 2.46 Å, where P had 2 P at 2.17 to 2.22 Å and 2 Cd at 2.60 Å. At a charge of +1, it has 2 P at 1.71 to 1.76 Å and 1 Cd at 2.31 Å, where P had 2 P at 2.17 to 2.22 Å and 2 Cd at 2.60 Å (of which 1 Cd is now 3.69 Å away), and lies 0.7 Å off the site.", "The charge 0 is stable by only 0.03 eV, which is within this method's error, so it may not be stable at all."]}, "run_times": {"this_property": ["Our DFT code, r²SCAN single point (24 atoms, 18 k-points): 18 s on 4 vCPUs (AMD EPYC).", "Our DFT code, HSE06 single point with band energies (24 atoms, 18 k-points, bands at 4 k-points): 2.9 min on 16 vCPUs (AMD EPYC).", "Our DFT code, r²SCAN single point with band energies (24 atoms, 36 k-points, bands at 4 k-points): 22 s on 4 vCPUs (AMD EPYC).", "Our DFT code, r²SCAN DFPT Γ-point phonons, permittivity and Born charges with their ground state (24 atoms, 32 k-points, further k-points of its own for the field's response): 2.2 min on 16 vCPUs (AMD EPYC).", "pydefect, finite-size charge corrections, 9 runs: 2 to 3 s each on 4 vCPUs (AMD EPYC), summing to 22 s.", "Its runs, timed or not, include those on the perfect crystal, and the semilocal search for the defect's structures."]}}